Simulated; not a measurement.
{"formula": "BaPd2S4", "space_group": "P2_1/m", "property": "lattice thermal conductivity", "of": {"temperature_K": 600}, "method": {"name": "the phonons' Boltzmann equation with three-phonon, four-phonon and isotope scattering, and wave-like tunnelling between branches, on forces from r²SCAN", "program": "The DFT code, phono3py 4.13 and FourPhonon 1.3, with our own scripts for the force constants", "known_error": "In our test of r²SCAN near 300 K on 44 crystals that are bonded in three dimensions, it lay typically 13% above single crystals' measured values and 50% above polycrystals', and one in ten was off by a factor of 2."}, "notes": ["The crystal is taken as perfectly ordered, and any mixing of its elements on one kind of site, as in a solid solution, would usually lower the conductivity, and greatly if their masses differ widely.", "The conductivity is a mean over directions, for the perfect lattice as it is at 0 K, whether or not that survives to this temperature.", "The force constants were fitted to the forces in 100 randomly displaced supercells, with Born charges found by perturbation theory with r²SCAN.", "The strongest bonds set the cubic forces' share, which says little of a loosely held atom.", "The carriers' medians are weighted by the heat that each mode carries, and that of the free path needn't be the product of the other two. These medians follow whichever modes still carry the heat, so more scattering can raise them.", "Branches are counted from the lowest at each wavevector.", "The phonons' mesh has 567 wavevectors, and a listed mode's share of the heat is that of all its equivalent wavevectors together. The modes nearest Γ also stand for the longer waves that the mesh misses, so their shares, and those of the lowest frequencies, depend on the mesh.", "Tunnelling between branches is in the conductivity, and is left out of the shares of the heat and of the medians.", "The grains' walls are taken to scatter every phonon. The values by axis within one grain have the bulk crystal's tunnelling.", "An element's sites are numbered in the order in which the structure lists them.", "Wavevectors q are in the reciprocal axes of the conventional cell."], "values": {"conductivity_W_per_m_K": 1.4, "conductivity_by_axis_W_per_m_K": {"a": 1.4, "b": 1.9, "c": 1.1}, "principal_conductivities_W_per_m_K": [1.0, 1.4, 1.9], "isotopically_pure_conductivity_W_per_m_K": 1.4, "conductivity_in_100_nm_grains_W_per_m_K": 1.2, "conductivity_by_axis_within_one_100_nm_grain_W_per_m_K": {"a": 1.1, "b": 1.6, "c": 0.82}, "frequency_below_which_heat_is_carried_in_100_nm_grains_cm-1": {"50%": 47, "90%": 162}, "percent_of_heat_by_the_lowest_three_branches_in_100_nm_grains": 60, "lattice_thermal_diffusivity_mm2_per_s": 0.78, "isochoric_heat_capacity_MJ_per_m3_K": 1.8, "heat_carriers": {"median_free_path_nm": 13, "median_speed_km_per_s": 2.0, "median_lifetime_ps": 6.2, "percent_of_heat_capacity_that_carries_half_the_heat": 1.2}, "frequency_below_which_heat_is_carried_cm-1": {"50%": 41, "90%": 141}, "percent_of_heat_by_frequency_cm-1": {"0 to 20": 15, "20 to 40": 34, "40 to 60": 19, "60 to 80": 5, "80 to 100": 6, "100 to 120": 7, "120 to 140": 5, "140 to 160": 1, "160 to 180": 3, "180 to 200": 2, "over 200": 4}, "percent_of_heat_by_branch": {"1": 22, "2": 25, "3": 20, "4": 3, "5": 1, "6": 1, "7 to 42": 28}, "modes_that_carry_the_most_heat": [{"branch": 3, "at": "q = (0, 0, 1/7)", "equivalent_wavevectors": 2, "frequency_cm-1": 25, "speed_km_per_s": 3.5, "lifetime_ps": 25, "percent_of_heat": 2.2}, {"branch": 2, "at": "q = (0, 0, 1/7)", "equivalent_wavevectors": 2, "frequency_cm-1": 15, "speed_km_per_s": 2.3, "lifetime_ps": 50, "percent_of_heat": 2.1}, {"branch": 2, "at": "q = (0, 1/9, 1/7)", "equivalent_wavevectors": 4, "frequency_cm-1": 21, "speed_km_per_s": 2.4, "lifetime_ps": 28, "percent_of_heat": 1.9}, {"branch": 3, "at": "q = (1/9, 1/9, 0)", "equivalent_wavevectors": 4, "frequency_cm-1": 32, "speed_km_per_s": 4.0, "lifetime_ps": 10, "percent_of_heat": 1.8}, {"branch": 2, "at": "q = (1/9, 0, 0)", "equivalent_wavevectors": 2, "frequency_cm-1": 13, "speed_km_per_s": 2.2, "lifetime_ps": 57, "percent_of_heat": 1.8}, {"branch": 3, "at": "q = (1/9, 1/9, −1/7)", "equivalent_wavevectors": 4, "frequency_cm-1": 40, "speed_km_per_s": 4.0, "lifetime_ps": 9.1, "percent_of_heat": 1.8}, {"branch": 2, "at": "q = (0, 1/9, 0)", "equivalent_wavevectors": 2, "frequency_cm-1": 13, "speed_km_per_s": 2.5, "lifetime_ps": 46, "percent_of_heat": 1.7}, {"branch": 3, "at": "q = (0, 1/9, 0)", "equivalent_wavevectors": 2, "frequency_cm-1": 24, "speed_km_per_s": 4.2, "lifetime_ps": 16, "percent_of_heat": 1.7}], "heat_capacity_weighted_anharmonic_linewidth_percent_of_frequency": 3.6, "cubic_forces_at_classical_thermal_displacements_percent_of_harmonic": 25, "four_phonon_percent_of_heat_carrying_phonons_scattering": 13, "tunnelling_percent_of_conductivity": 12}, "structure": {"cell": {"a": 6.753, "b": 6.82, "c": 7.269, "beta": 110.05}, "sites": [["Ba", "2e", 0.285, 0.25, 0.4945], ["Pd", "2a", 0, 0, 0], ["Pd", "2e", 0.517, 0.25, 0.0109], ["S", "2e", 0.0263, 0.25, 0.7876], ["S", "2e", 0.7964, 0.25, 0.5094], ["S", "4f", 0.3675, 0.0046, 0.1443]], "relaxed_in": "r²SCAN", "starting_structure": "a calculated one from the Materials Project"}, "ground_state": {"method": "r²SCAN", "program": "dft", "energy_above_hull_meV_per_atom": 0, "magnetic_order": "none"}, "notes_on_the_results": {"notes": ["The direction of the lowest principal value lies 9° from the normal to a and b.", "The conductivity would be 15% higher without four-phonon scattering, and unchanged in the relaxation-time approximation.", "Our own correction for the longest sound waves, which phono3py's mesh samples poorly, gives 11% of the conductivity.", "Tunnelling isn't calculated again for the mean values without four-phonon scattering, with one isotope of each element and in grains, but is held at 0.17 W/(m K).", "By the fitted force constants, the lowest optical mode at Γ is 58 cm⁻¹, moving the atoms mostly along b, with 65% of its kinetic energy on Ba and 26% on Pd (17% on Pd1); and the lowest mode of the waves that double the cell, at q = (1/2, 0, 1/2), is 36 cm⁻¹, with 36% of its kinetic energy on Pd (35% on Pd1), 34% on S (18% on S3) and 30% on Ba. Under 40 cm⁻¹ the fit can be off by tens of cm⁻¹, and can hide a weak instability.", "A separate calculation of its harmonic spectrum, by frozen waves, found no imaginary mode at its own wavevectors.", "The remaining notes are on the crystal's structure and ground state.", "At its size, the gap in r²SCAN is typically 20 to 40% too narrow, by our tests, and can be under half the real one."]}, "run_times": {"this_property": ["Drawing of randomly displaced supercells: 2 s on 4 vCPUs (AMD EPYC).", "r²SCAN single point, 102 runs: from 9 s (56 atoms, 4 k-points) to 40 s (70 atoms, 9 k-points) on 16 vCPUs, summing to 30 min.", "r²SCAN single point, 2 runs (42 atoms, 6 k-points): 27 to 28 s each on 4 vCPUs (AMD EPYC).", "r²SCAN DFPT permittivity and Born charges with their ground state (14 atoms, 72 k-points, further k-points of its own for the field's response): 42 s on 16 vCPUs (AMD EPYC).", "phono3py and FourPhonon, phonon Boltzmann transport with three-phonon scattering and randomly sampled four-phonon processes, after a fit of force constants to given forces (14 atoms, 567 three-phonon q-points): 4.9 min on 16 vCPUs (Intel Xeon).", "Together these used 9.5 vCPU-hours."]}}